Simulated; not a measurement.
{"formula": "C30H30Er2N2O16", "space_group": "P-1", "property": "band gap under pressure", "method": {"name": "r²SCAN+rVV10, from cells of slightly less and more volume with the shape and atoms relaxed, at 0 K", "program": "our DFT code", "known_error": "In our tests of r²SCAN on nine mostly stiff crystals without moments, the gap's dE/d ln V was on average 1.0 eV from the measured one and its dE/dP 7 meV per GPa, though a soft crystal's error per GPa can be many times that; none of those tests used our PAW files with 4f in the core."}, "notes": ["With 4f held in the core, the band edges are those of the other electrons, and the real crystal may have a 4f level between them.", "The remaining notes are on the crystal's structure and ground state.", "Er is calculated as trivalent, with its 4f electrons held in the core, so their moment and levels are left out. Its PAW file is pslibrary's, regenerated with an added f projector that was set by agreement with VASP.", "The gap in r²SCAN+rVV10 is usually too narrow, but the 4f levels that are left out, above all Pr's and Tb's, can really lie inside a wide gap, and make the real one narrower still."], "caution": "The crystal's structure or ground state is in some doubt; see the notes after the results.", "structure": {"cell": {"a": 8.532, "b": 10.162, "c": 10.574, "alpha": 63.04, "beta": 71.01, "gamma": 81.77}, "sites": [["N", "2i", 0.1357, 0.2319, 0.2823], ["H", "2i", 0.0118, 0.1282, 0.5117], ["H", "2i", 0.0486, 0.3213, 0.8934], ["H", "2i", 0.0634, 0.6959, 0.5868], ["H", "2i", 0.1049, 0.8507, 0.6088], ["H", "2i", 0.0692, 0.1433, 0.1628], ["H", "2i", 0.0803, 0.4127, 0.6088], ["H", "2i", 0.1405, 0.1524, 0.7334], ["H", "2i", 0.1941, 0.026, 0.2763], ["H", "2i", 0.2393, 0.6354, 0.9714], ["H", "2i", 0.2352, 0.4169, 0.6595], ["H", "2i", 0.2937, 0.9532, 0.8928], ["H", "2i", 0.2837, 0.1813, 0.1089], ["H", "2i", 0.3505, 0.3528, 0.1555], ["H", "2i", 0.4654, 0.7456, 0.7024], ["H", "2i", 0.5231, 0.9554, 0.7432], ["Er", "2i", 0.3672, 0.5632, 0.3423], ["C", "2i", 0.0144, 0.7985, 0.5929], ["C", "2i", 0.0249, 0.4001, 0.9395], ["C", "2i", 0.0796, 0.0853, 0.85], ["C", "2i", 0.0864, 0.8887, 0.0879], ["C", "2i", 0.134, 0.5776, 0.9834], ["C", "2i", 0.1588, 0.4767, 0.923], ["C", "2i", 0.1651, 0.9748, 0.938], ["C", "2i", 0.1794, 0.766, 0.1782], ["C", "2i", 0.1726, 0.1403, 0.2034], ["C", "2i", 0.2412, 0.3331, 0.2522], ["C", "2i", 0.3288, 0.448, 0.8438], ["C", "2i", 0.4393, 0.7595, 0.4483], ["C", "2i", 0.4824, 0.8569, 0.6142], ["C", "2i", 0.471, 0.8829, 0.4762], ["C", "2i", 0.5124, 0.9735, 0.6373], ["O", "2i", 0.108, 0.6851, 0.3143], ["O", "2i", 0.185, 0.4641, 0.5775], ["O", "2i", 0.2187, 0.4027, 0.328], ["O", "2i", 0.3281, 0.7428, 0.1182], ["O", "2i", 0.3497, 0.3645, 0.7787], ["O", "2i", 0.3703, 0.7886, 0.3503], ["O", "2i", 0.4513, 0.5074, 0.8394], ["O", "2i", 0.4809, 0.6284, 0.5226]], "relaxed_in": "r²SCAN+rVV10", "starting_structure": "a measured one from the Crystallography Open Database"}, "values": {"gap_slope_with_pressure_meV_per_GPa": -122, "gap_slope_with_log_volume_eV": 2.27, "least_direct_gap_slope_with_log_volume_eV": 1.95, "hydrostatic_bulk_modulus_GPa": 18.6}, "ground_state": {"method": "r²SCAN+rVV10", "program": "our DFT code", "energy_above_hull_meV_per_atom": 147, "band_gap_eV": 3.5, "magnetic_order_without_4f_moments": "none"}, "notes_on_the_results": {"notes": ["With 2% less and more volume (steps of 0.02 in ln V), and the shape and atoms relaxed, the pressure changes by +0.40 and −0.35 GPa, which is a bulk modulus of 18.6 GPa. Each 1% of volume changes a by −0.06%, b by 0.07% and c by 0.64%, and the angles too.", "The r²SCAN+rVV10 gap changes by −46 meV when squeezed and by +45 meV when stretched, so dE/d ln V is 2.27 eV and dE/dP is −122.3 meV per GPa.", "The least direct gap changes by −41 meV when squeezed and by +37 meV when stretched, so its dE/d ln V is 1.95 eV and its dE/dP is −104.9 meV per GPa.", "The remaining notes are on the crystal's structure and ground state.", "Its volume ends 6% smaller than in the measured structure from which it began."]}, "run_times": {"this_property": ["Our DFT code, r²SCAN+rVV10 relaxation in a fixed cell, 11 runs (80 atoms, 60 k-points): from 2.1 min (5 steps) to 4.3 min (7 steps) on 16 vCPUs (Intel Xeon), summing to 38 min.", "Our DFT code, r²SCAN+rVV10 single point with band energies, 3 runs (80 atoms, bands at 66 k-points): from 26 s (12 k-points) to 56 s (18 k-points) on 16 vCPUs (Intel Xeon), summing to 2.3 min.", "Together these used 11 vCPU-hours."]}}